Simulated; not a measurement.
{"formula": "Ba24Sr5", "space_group": "Cm", "property": "magnetic ground state among collinear orders", "method": {"name": "r²SCAN", "program": "dft", "known_error": "On metals with no moment on V to Ni or in an f shell in our tests, it told rightly whether a magnet has a net moment or is an antiferromagnet in 4 of 7, gave moments to 7 of 18 that have no magnetic order, and made weak magnets' moments several times too large. Its competing phases and elements may have used any of our builds. Put on one zero, their energies agreed within 0.13 meV per atom in nine of ten, but about one magnetic run in fifty ended in another state."}, "notes": ["The moments are spins alone, and a site's is that within a sphere whose radius is about 0.4 of its atom's shortest bond.", "A label such as Ba6 counts that element's sites, in the structure's order.", "The polarisation is averaged over about 0.1 eV."], "caution": "Some of these results are doubtful; see the notes after them.", "structure": {"cell": {"a": 15.553, "b": 22.049, "c": 13.312, "beta": 124.26}, "sites": [["Ba", "2a", 0, 0, 0], ["Ba", "2a", 0.043, 0, 0.554], ["Ba", "2a", 0.2297, 0, 0.9194], ["Ba", "2a", 0.7229, 0, 0.455], ["Ba", "4b", 0.0057, 0.4078, 0.1026], ["Ba", "4b", 0.102, 0.3138, 0.9256], ["Ba", "4b", 0.1202, 0.2925, 0.4221], ["Ba", "4b", 0.1345, 0.0931, 0.3619], ["Ba", "4b", 0.1934, 0.4081, 0.7363], ["Ba", "4b", 0.2595, 0.155, 0.1492], ["Ba", "4b", 0.3439, 0.3426, 0.324], ["Ba", "4b", 0.4124, 0.1825, 0.5534], ["Ba", "4b", 0.4293, 0.2935, 0.0447], ["Ba", "4b", 0.465, 0.3623, 0.7366], ["Sr", "2a", 0.4114, 0, 0.7319], ["Sr", "2a", 0.4158, 0, 0.3777], ["Sr", "2a", 0.7776, 0, 0.0995], ["Sr", "4b", 0.2342, 0.1789, 0.7359]], "relaxed_in": "r²SCAN", "starting_structure": "a calculated one from the Alexandria database"}, "values": {"magnetic_order": "ferrimagnetic", "kind_of_order_is_decided_in_this_method": false, "net_moment_μB_per_formula_unit": 5.84, "magnetisation_T": 0.036, "site_moments_μB": {"Ba6": 0.22, "Ba12": 0.19, "Ba5": 0.23, "Ba8": 0.21, "Ba9": 0.19, "Ba2": 0.24, "Ba3": 0.13, "Ba10": 0.04, "Ba11": -0.07, "Ba14": -0.04, "Ba4": 0.09, "Ba1": -0.16, "Sr1": 0.08, "Sr4": 0.13, "Sr2": 0.12, "Sr3": 0.15}, "spin_polarisation_at_fermi_level_percent": 5, "list_of_orders": [{"order": "parallel spins (0.2 μB on only 46% of the Ba)", "energy_meV_per_magnetic_atom": -8.5}, {"order": "parallel spins with another filling of the orbitals", "energy_meV_per_magnetic_atom": -7.3}, {"order": "spins opposed in none of the Ba–Ba pairs at 4.02 Å, none at 4.09 Å, all at 4.41 Å, all at 4.47 Å and all at 6.94 Å", "energy_meV_per_magnetic_atom": -5.1}, {"order": "parallel spins on Ba with the smaller Ba opposed (0.2 μB on only 5/12 of the Ba)", "energy_meV_per_magnetic_atom": -3.7}, {"order": "parallel spins", "energy_meV_per_magnetic_atom": 0}, {"order": "spins opposed in all of the Ba–Ba pairs at 4.02 Å, half at 4.09 Å, all at 4.41 Å, none at 4.47 Å and all at 6.94 Å (0.2 μB on only 21% of the Ba)", "energy_meV_per_magnetic_atom": 12.7}]}, "ground_state": {"method": "r²SCAN", "program": "dft", "energy_above_hull_meV_per_atom": 59}, "notes_on_the_results": {"notes": ["By their coarse meshes of k-points, the list's energies can be several meV off.", "The crystal's relaxation began in space group I-43m with 29 atoms in the primitive cell, and didn't keep that symmetry.", "The magnetic order is undecided, since the lowest states are too close to rank with confidence. One of them has a net moment of 6.7 μB per formula unit, and the values are for another. Spins are parallel out to 4.13 Å, and opposed in all of the Ba1–Ba3 pairs at 4.27 Å and in all of the Ba1–Sr3 pairs at 4.34 Å. DFT often gives a metal weak moments that the real one lacks, so this one's may not be real.", "This is the lowest state found from 19 collinear starts. The list's distances and energies, per magnetic atom, are from rougher runs with fewer k-points, on the structure to which parallel spins first relaxed. The order that ends lowest has none at 4.02 Å, none at 4.09 Å, all at 4.41 Å, all at 4.47 Å and all at 6.94 Å opposed. With the two compared states relaxed and with the full k-points, this state lies 0.1 meV per magnetic atom below parallel spins. The list leaves out further states, from +0.5 up. The atoms that count as magnetic here are 54% of the Ba and 4/5 of the Sr.", "Parallel spins gain 10.1 meV per magnetic atom by a distortion that changes the crystal's symmetry, to which an opposed start led. No other order was obtained there."]}}